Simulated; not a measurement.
{"formula": "HgCdOSe", "space_group": "Pca2_1", "property": "Seebeck coefficient against doping and temperature", "of": {"carriers": "holes"}, "method": {"name": "Boltzmann equation at a constant relaxation time, on r²SCAN's bands with spin–orbit coupling", "program": "The DFT code and BoltzTraP2 26.3.1", "known_error": "In our tests on six undoped semimetals at 300 K, it had the wrong sign in four, and missed the measured coefficients by 9 to 177 μV/K. In later tests with the DFT code on ScAs and WSi₂, whose bands overlap by over 1 eV, it had the right signs, and missed their small coefficients by up to 7 μV/K. In our tests on 18 doped crystals with gaps under 1 eV in r²SCAN, it missed 76 measured coefficients by 24 μV/K in the median, and nine in ten by under 100."}, "notes": ["Each mass is that of one parabolic band with as many holes and the same conductivity or Seebeck coefficient. Those are of the holes alone, and count the undoped crystal's own among them.", "The values without an axis are for grains of all orientations side by side.", "While one sign of carrier conducts, the coefficient depends on how the relaxation time changes with energy, and not on its length. The second set of values has scattering in proportion to the density of states, which in doped crystals missed measurements by more, nearly always falling short, and sometimes had the wrong sign. Among undoped semimetals it had the measured sign in CoSi, NbP, NbAs, TaAs and ScAs, but on r²SCAN's bands not in Fe₂VAl.", "Doping only moves the Fermi level in the static crystal's bands, which is crude at 10²¹ per cm³. Phonon drag and polarons are left out, and whether the crystal can be so doped or so heated isn't calculated."], "caution": "Some of these results are doubtful; see the notes after them.", "structure": {"cell": {"a": 6.701, "b": 7.968, "c": 6.433}, "sites": [["Hg", "4a", 0.0278, 0.141, 0], ["Cd", "4a", 0.1232, 0.5764, 0.1081], ["O", "4a", 0.0877, 0.5959, 0.4464], ["Se", "4a", 0.0694, 0.1651, 0.4222]], "relaxed_in": "r²SCAN", "starting_structure": "a calculated one from the Open Quantum Materials Database"}, "values": {"net_doping_per_cm3": [1e+18, 1e+19, 1e+20, 1e+21], "seebeck_coefficient_microvolt_per_K": {"300 K": [-36, -21, 97, 90], "600 K": [-48, -41, 53, 135], "900 K": [-58, -54, 1, 146]}, "seebeck_coefficient_with_scattering_by_density_of_states_microvolt_per_K": {"300 K": [-35, -49, -132, -81], "600 K": [-30, -35, -74, -198], "900 K": [-28, -31, -53, -156]}, "seebeck_coefficient_by_axis_microvolt_per_K": {"a": {"300 K": [-34, -23, 73, 80], "600 K": [-46, -40, 33, 119], "900 K": [-56, -53, -11, 126]}, "b": {"300 K": [-45, -28, 105, 59], "600 K": [-63, -57, 22, 95], "900 K": [-76, -75, -41, 100]}, "c": {"300 K": [-32, -12, 115, 115], "600 K": [-39, -27, 95, 163], "900 K": [-43, -36, 45, 176]}}, "conductivity_over_relaxation_time_1e18_per_ohm_m_s": {"300 K": [2.2, 2.0, 2.3, 13], "600 K": [4.2, 3.9, 3.5, 12], "900 K": [6.6, 6.3, 5.2, 11]}, "conductivity_over_relaxation_time_by_axis_1e18_per_ohm_m_s": {"a": {"300 K": [2.7, 2.5, 2.5, 12], "600 K": [4.6, 4.3, 3.8, 11], "900 K": [6.8, 6.6, 5.5, 9.7]}, "b": {"300 K": [1.8, 1.6, 1.8, 9.8], "600 K": [3.7, 3.4, 2.8, 7.5], "900 K": [6.0, 5.7, 4.4, 6.5]}, "c": {"300 K": [2.2, 2.0, 2.5, 17], "600 K": [4.3, 4.0, 3.9, 17], "900 K": [6.8, 6.6, 5.9, 17]}}, "undoped_seebeck_coefficient_microvolt_per_K": {"300 K": -37, "600 K": -49, "900 K": -58}, "undoped_seebeck_coefficient_with_scattering_by_density_of_states_microvolt_per_K": {"300 K": -34, "600 K": -29, "900 K": -28}, "undoped_seebeck_coefficient_by_axis_microvolt_per_K": {"a": {"300 K": -35, "600 K": -47, "900 K": -56}, "b": {"300 K": -46, "600 K": -63, "900 K": -77}, "c": {"300 K": -34, "600 K": -40, "900 K": -43}}, "undoped_conductivity_over_relaxation_time_1e18_per_ohm_m_s": {"300 K": 2.3, "600 K": 4.2, "900 K": 6.6}, "undoped_conductivity_over_relaxation_time_by_axis_1e18_per_ohm_m_s": {"a": {"300 K": 2.7, "600 K": 4.6, "900 K": 6.9}, "b": {"300 K": 1.8, "600 K": 3.7, "900 K": 6.1}, "c": {"300 K": 2.2, "600 K": 4.3, "900 K": 6.8}}, "undoped_carriers_of_each_sign_per_cm3": {"300 K": 7.9e+18, "600 K": 1.9e+19, "900 K": 3.5e+19}, "fermi_level_below_the_valence_band_top_eV": {"300 K": [-0.07, -0.05, 0.0, 0.11], "600 K": [-0.15, -0.14, -0.06, 0.09], "900 K": [-0.24, -0.22, -0.14, 0.05]}, "conductivity_mass_in_electron_masses": {"300 K": [2.2, 2.2, 2.2, 2.2], "600 K": [2.3, 2.3, 2.3, 2.5], "900 K": [2.6, 2.6, 2.7, 2.9]}, "seebeck_mass_in_electron_masses": {"300 K": [3.1, 3.1, 3.1, 3.2], "600 K": [3.1, 3.1, 3.1, 3.0], "900 K": [2.9, 2.9, 2.9, 2.8]}, "highest_power_factor_over_relaxation_time_1e10_W_per_m_K2_s": {"300 K": 11, "600 K": 22, "900 K": 24}, "doping_at_that_power_factor_per_cm3": {"300 K": 8e+20, "600 K": 1e+21, "900 K": 1e+21}, "seebeck_coefficient_at_that_power_factor_microvolt_per_K": {"300 K": 101, "600 K": 135, "900 K": 146}, "overlap_of_these_bands_eV": 0.07}, "ground_state": {"method": "r²SCAN", "program": "dft", "energy_above_hull_meV_per_atom": 127, "magnetic_order": "none"}, "notes_on_the_results": {"notes": ["The undoped crystal's own electrons and holes change the coefficient by 10 μV/K or more up to 10²⁰ per cm³ at 300 K, up to 10²¹ at 600 K and up to 10²¹ at 900 K, and the second set's often at heavier doping and lower temperature too. Those values, of which some even have their sign reversed, hang on the overlap, and on giving electrons and holes the same relaxation time. r²SCAN can close a real gap.", "The bands have an overlap of 0.07 eV, against an overlap of 0.06 eV without spin–orbit coupling. A narrow gap or an overlap can change much with the method, and these results with it.", "Within 0.3 eV of their top, the valence bands have maxima at the zone-boundary point k = (0, 0.5, 0) (one valley), at a point near k = (0.5, 0.5, 0.33) (2 valleys, in one spin–orbit branch, 0.19 eV lower) and at the zone-boundary point k = (0, 0.5, 0) (one valley, 0.26 eV lower). Here k is in the reciprocal axes of the conventional cell. Valleys with a barrier of under 15 meV between them count as one. Where the coupling parts the spins, a valley that is named for a point may lie beside it. Where two bands cross, the interpolation can make the crossing look like a valley.", "The sums count the calculated bands' states within 1.2 eV of the band edges, with BoltzTraP2's limit on the Fermi function's argument (fd._FD_XMAX) set to 60. For the second set, our script finds the mean squared velocity at each energy in bins of 0.005 meV, on up to eight randomly shifted k-meshes.", "BoltzTraP2 interpolated the bands from 232 k-points that symmetry leaves distinct, and misses further points near the edges by about 1 meV. As a check, the sums were repeated with those further points in the interpolation, and on a coarser mesh of the interpolated bands, each time with other random shifts. That changes the given tables of Seebeck coefficients and conductivities by 1% or less, with a coefficient's size taken as at least 86 μV/K and at most 500.", "If the real crystal has a gap, even HSE06 may leave it too narrow or closed, since the structure was relaxed without one, which can move the bonds that set it.", "The undoped values hang on the overlap, and the coefficient above all on the assumption that electrons and holes have the same relaxation time.", "The highest power factor is sought among the dopings of 10¹⁷ to 10²¹ per cm³ that give the coefficient the carriers' own sign, and leave the Fermi level within 0.5 eV of the overlap. At 600 and 900 K it is still rising at one of those limits.", "The remaining notes are on the crystal's structure and ground state.", "The ground state's bands, in r²SCAN, touch or overlap only slightly, and that functional can close a real gap."]}, "run_times": {"this_property": ["r²SCAN+SOC single point with band energies, 4 runs (16 atoms, 150 k-points): from 81 s (bands at 30 k-points) to 4.0 min (bands at 164 k-points) on 16 vCPUs (Intel Xeon), summing to 10 min.", "BoltzTraP2, band interpolation and Boltzmann transport, 3 runs (16 atoms, 18 bands): from 29 s to 51 s (both of those: 232 irreducible k-points) on 4 vCPUs (AMD EPYC), summing to 1.8 min.", "BoltzTraP2, band interpolation and search for valleys (16 atoms, 18 bands, 232 irreducible k-points): 6 s on 4 vCPUs (AMD EPYC).", "Together these used 2.9 vCPU-hours."]}}